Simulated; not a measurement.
{"formula": "La3Mg2Zn", "space_group": "P4/mmm", "property": "magnetic ground state among collinear orders", "method": {"name": "r²SCAN", "program": "dft", "known_error": "On metals with no moment on V to Ni or in an f shell in our tests, it told rightly whether a magnet has a net moment or is an antiferromagnet in 4 of 7, gave moments to 7 of 18 that have no magnetic order, and made weak magnets' moments several times too large. Its competing phases and elements may have used any of our builds. Put on one zero, their energies agreed within 0.13 meV per atom in nine of ten, but about one magnetic run in fifty ended in another state."}, "structure": {"cell": {"a": 3.867, "c": 11.924}, "sites": [["La", "1a", 0, 0, 0], ["La", "2g", 0, 0, 0.3557], ["Mg", "2h", 0.5, 0.5, 0.1739], ["Zn", "1d", 0.5, 0.5, 0.5]], "relaxed_in": "r²SCAN", "starting_structure": "a calculated one from the Alexandria database"}, "values": {"magnetic_order": "none", "kind_of_order_is_decided_in_this_method": true, "net_moment_μB_per_formula_unit": 0.0}, "ground_state": {"method": "r²SCAN", "program": "dft", "energy_above_hull_meV_per_atom": 3}, "notes_on_the_results": {"notes": ["No lower state came from starting with parallel or opposed spins."]}}